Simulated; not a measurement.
{"formula": "DyPtSb", "space_group": "F-43m", "property": "effective masses", "method": {"name": "r²SCAN without spin–orbit coupling or phonons, as the bare bands' conductivity masses, averaged over each edge's carriers at 300 K", "program": "Our DFT code and BoltzTraP2 26.3.1", "known_error": "We have no test with 4f electrons in the core, and in our tests on two lead chalcogenides, of whose gaps spin–orbit coupling takes much, masses without it were about four times the measured ones or more."}, "notes": ["The distance to the next band is the least at one k-point, among the states within 0.1 eV of the edge.", "A density-of-states mass gives the effective density of states at 300 K, and can lie under the conductivity mass where a band isn't parabolic.", "Real 4f levels, which are left out, can lie within the gap, and then take the place of a band edge.", "Spin–orbit coupling splits a degenerate valence top, and in our tests on nine cubic crystals made the holes' density-of-states mass 1.8 times lighter.", "The remaining notes are on the crystal's structure and ground state.", "Dy is calculated as trivalent, with its 4f electrons held in the core, so their moment and levels are left out. Its PAW file is pslibrary's, regenerated with an added f projector that was set by agreement with VASP.", "The ground state's band edges weren't searched for again with spin–orbit coupling, so its gap with that may be too wide. The ground state's two gaps alone don't show whether spin–orbit coupling has inverted the bands.", "With spin–orbit coupling a gap in r²SCAN is usually too narrow, unless the bands are inverted, so it needn't be nearer the real one than the gap without.", "The ground state's values with spin–orbit coupling are our DFT code's without it, plus the changes that VASP finds in r²SCAN, since our DFT code can't add it with our PAW files that hold 4f electrons in the core."], "caution": "Some of these results are doubtful; see the notes after them.", "structure": {"cell": {"a": 6.568}, "sites": [["Dy", "4a", 0, 0, 0], ["Pt", "4c", 0.25, 0.25, 0.25], ["Sb", "4b", 0.5, 0.5, 0.5]], "relaxed_in": "r²SCAN", "starting_structure": "a calculated one from the Materials Project"}, "values": {"electron_mass_mₑ": 0.071, "electron_density_of_states_mass_mₑ": 0.059, "effective_density_of_conduction_states_at_300_K_per_cm3": 3.6e+17, "conduction_bottom_at": "Γ", "distance_to_the_next_conduction_band_eV": 1.15, "hole_mass_mₑ": 0.23, "hole_density_of_states_mass_mₑ": 0.78, "effective_density_of_valence_states_at_300_K_per_cm3": 1.7e+19, "valence_top_at": "Γ", "distance_to_the_next_valence_band_eV": 0.0}, "ground_state": {"method": "r²SCAN", "program": "our DFT code", "energy_above_hull_meV_per_atom": 0, "magnetic_order_without_4f_moments": "none"}, "notes_on_the_results": {"notes": ["Spin–orbit coupling, which is left out, takes much of r²SCAN's gap, so the real masses may be far from these, and even several times lighter.", "Three bands meet at the valence top.", "Spin–orbit coupling, which is left out, may take much of so narrow a gap or invert it, which would make these masses false.", "The remaining notes are on the crystal's structure and ground state.", "Without spin–orbit coupling, a narrow gap in r²SCAN of a compound of Sb, Te, Hg or Tl can be too wide as well as too narrow."]}, "run_times": {"this_property": ["Our DFT code, r²SCAN single point with band energies, 6 runs (3 atoms, 7×7×7 k-mesh): from 3 s (bands at 35 k-points) to 8 s (bands at 320 k-points) on 4 vCPUs (AMD EPYC), summing to 31 s.", "BoltzTraP2, band interpolation and Boltzmann transport (3 atoms, 4 bands, 353 irreducible k-points): 22 s on 4 vCPUs (AMD EPYC).", "Together these used 3.5 vCPU-minutes."]}}